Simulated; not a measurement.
{"formula": "Zr8Mn", "space_group": "I4/mmm", "property": "Bader charges", "method": {"name": "r²SCAN, with Bader's analysis of the density", "program": "our DFT code", "known_error": "In our tests on over 100 crystals, our DFT code's and VASP's mean charges of an element differed by 0.01 e in the median, and by about 0.3 e at most, in perchlorates, where our DFT code's match a calculation with all the electrons."}, "notes": ["Sites are numbered by element in the order of the structure's list, and are given only where an element's atoms differ by 0.05 e or more.", "A Bader charge is not an oxidation state: in a salt it's usually smaller, and in an alloy it also counts how the atoms share the space.", "Our own script averages the atoms' charges, and gives any maximum of the density on a bond between two like atoms of a non-metal or metalloid to those atoms.", "Electrons between the atoms, as in an electride, count as an atom's unless the density has a maximum there.", "The remaining notes are on the crystal's structure and ground state.", "r²SCAN can give a metal moments that are too large, or that the real one lacks, and can choose the wrong order."], "structure": {"cell": {"a": 9.555, "c": 4.439}, "sites": [["Zr", "8h", 0.336, 0.336, 0], ["Zr", "8i", 0.3319, 0, 0], ["Mn", "2a", 0, 0, 0]], "relaxed_in": "r²SCAN", "starting_structure": "a calculated one from the Alexandria database"}, "values": {"mean_charges_e": {"Zr": 0.14, "Mn": -0.91}, "charges_of_unlike_sites_e": {"Zr1": 0.1, "Zr2": 0.18}, "mean_basin_volumes_Å3": {"Zr": 22.3, "Mn": 23.2}, "electrons_outside_the_atoms_per_formula_unit": 0.2}, "ground_state": {"method": "r²SCAN", "program": "our DFT code", "energy_above_hull_meV_per_atom": 92, "magnetic_order": "ferromagnetic"}, "notes_on_the_results": {"notes": ["The density has maxima away from the nuclei, whose 0.20 electrons per formula unit belong to no atom."]}, "run_times": {"this_property": ["Our DFT code, r²SCAN single point with Bader charges (9 atoms, 648 k-points, spin-polarised): 72 s on 16 vCPUs (Intel Xeon)."]}}